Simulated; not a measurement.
{"formula": "K2UOS3", "space_group": "Immm", "property": "spin–orbit splittings at the band edges", "method": {"name": "r²SCAN with spin–orbit coupling", "program": "dft", "known_error": "In our tests on 11 semiconductors with no atom heavier than tellurium, r²SCAN's split-off energies were typically 5% under the measured ones (in Carrier and Wei, arXiv:cond-mat/0403409), while its gaps are usually too narrow, and its spin splittings have had only one test against measurement (Sakano et al., arXiv:1205.3005)."}, "notes": ["The bands, and so the gap, were made self-consistent with spin–orbit coupling, with no atom moved.", "The crystal has an inversion, which with time reversal keeps every level twofold, so no band's spins are split.", "Coordinates of k are in the reciprocal axes of the conventional cell.", "The remaining notes are on the crystal's structure and ground state.", "With spin–orbit coupling a gap in r²SCAN+rVV10 is usually too narrow, so it needn't be nearer the real one than the gap without."], "caution": "The crystal's structure or ground state is in some doubt; see the notes after the results.", "values": {"r²SCAN_gap_without_the_coupling_eV": 0.91, "r²SCAN_gap_with_the_coupling_eV": 0.58, "valence_top_at": "zone-boundary point k = (0.5, 0.5, 0)", "conduction_bottom_at": "zone-boundary point k = (0.5, 0.5, 0)", "valence_spin_splitting_meV": 0, "valence_spin_splitting_coefficient_α_eV_Å": 0, "conduction_spin_splitting_meV": 0, "conduction_spin_splitting_coefficient_α_eV_Å": 0}, "structure": {"cell": {"a": 4.155, "b": 5.216, "c": 16.35}, "sites": [["K", "4i", 0, 0, 0.3464], ["U", "2a", 0, 0, 0], ["O", "2b", 0, 0.5, 0.5], ["S", "2d", 0.5, 0, 0.5], ["S", "4i", 0, 0, 0.1517]], "relaxed_in": "r²SCAN+rVV10", "starting_structure": "a calculated one from the Alexandria database"}, "ground_state": {"method": "r²SCAN+rVV10", "program": "dft", "energy_above_hull_meV_per_atom": 51, "magnetic_order": "none"}, "notes_on_the_results": {"notes": ["Without the coupling, neither edge is a threefold level that lies clear of the other bands, so no split-off energy is given.", "The remaining notes are on the crystal's structure and ground state.", "At its size, the gap in r²SCAN+rVV10 is typically 20 to 40% too narrow, by our tests, and can be under half the real one."]}, "run_times": {"this_property": ["r²SCAN single point, 2 runs (7 atoms): 9 s (64 k-points) and 14 s (240 k-points) on 4 vCPUs (AMD EPYC).", "r²SCAN single point with band energies, 2 runs (7 atoms, 120 k-points): 7 s (bands at 5 k-points) and 10 s (bands at 121 k-points) on 4 vCPUs (AMD EPYC).", "r²SCAN+SOC single point with band energies (7 atoms, 80 k-points, with a search for the band edges over many further k-points): 6 s on 16 vCPUs (AMD EPYC).", "Together these used 4.3 vCPU-minutes."]}}